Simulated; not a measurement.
{"formula": "Na6AgCl8", "space_group": "Fm-3m", "property": "magnetic ground state among collinear orders", "method": {"name": "r²SCAN", "program": "dft", "known_error": "On oxides and halides that come out as metals without a U in our tests, it told rightly whether a magnet has a net moment or is an antiferromagnet in 25 of 44, and gave moments to 32 of 38 that have no magnetic order. Its competing phases and elements may have used any of our builds. Put on one zero, their energies agreed within 0.13 meV per atom in nine of ten, but about one magnetic run in fifty ended in another state."}, "notes": ["The moments are spins alone, and a site's is that within a sphere whose radius is about 0.4 of its atom's shortest bond.", "A label such as Cl2 counts that element's sites, in the structure's order.", "Without a U, r²SCAN can turn an insulating oxide or halide with moments into a metal.", "r²SCAN can give a metal moments that are too large, or that the real one lacks, and can choose the wrong order."], "caution": "Some of these results are doubtful; see the notes after them.", "values": {"magnetic_order": "ferromagnetic", "kind_of_order_is_decided_in_this_method": true, "net_moment_μB_per_formula_unit": 1.0, "magnetisation_T": 0.033, "site_moments_μB": {"Ag": 0.37, "Cl2": 0.09}, "spin_polarisation_at_fermi_level_percent": -100, "whole_band_gap_of_the_insulating_spin_eV": 4.84, "list_of_orders": [{"order": "parallel spins", "energy_meV_per_magnetic_atom": 0}, {"order": "spins opposed in 1/4 of the Ag–Ag pairs at 7.90 Å", "energy_meV_per_magnetic_atom": 7.3}, {"order": "spins opposed in half of the Ag–Ag pairs at 7.90 Å", "energy_meV_per_magnetic_atom": 13.4}, {"order": "spins opposed in 2/3 of the Ag–Ag pairs at 7.90 Å", "energy_meV_per_magnetic_atom": 29}]}, "structure": {"cell": {"a": 11.166}, "sites": [["Na", "24d", 0, 0.25, 0.25], ["Ag", "4a", 0, 0, 0], ["Cl", "8c", 0.25, 0.25, 0.25], ["Cl", "24e", 0.2356, 0, 0]], "relaxed_in": "r²SCAN", "starting_structure": "a calculated one, made by putting other elements into a structure from the Materials Project or the Crystallography Open Database and relaxing it with the learned potential PET-OMat"}, "ground_state": {"method": "r²SCAN", "program": "dft", "energy_above_hull_meV_per_atom": 16}, "notes_on_the_results": {"notes": ["By their coarse meshes of k-points, the list's energies can be several meV off.", "The polarisation is averaged over about 0.1 eV, and is negative since it favours the minority spin.", "This is the lowest state found from nine collinear starts. The list's distances and energies, per Ag, are from rougher runs with fewer k-points, on the structure relaxed from parallel spins. With the full k-points, and relaxed only where that promised a gain, the best other state of short period (spins opposed in half of the pairs at 7.90 Å) lies 12.8 meV per Ag higher. An order that turns over less often, as with two layers up and two down, or unevenly, as with one spin in four, lies closer to parallel spins, at +7.0 meV per Ag with the full k-points, but isn't counted as the best other state. The list leaves out the state without moments, which lies at +91.", "The Ag ions lie on a symmetry axis and, by a rough count from the net moment, may have their d level partly filled. Uniform strains that split it led to no clearly lower state, but no run started from a Jahn–Teller distortion that alternates from ion to ion. So r²SCAN could have missed a gap that needs such a distortion, or an order of the orbitals or charges.", "The ground state's Fermi level lies about 0.1 eV below a gap of about 4.4 eV, with 1 hole between them for every 15 atoms. It is a half-metal, with its gap in the majority spin."]}}